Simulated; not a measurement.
{"formula": "BaBiAlS4", "space_group": "P2_1/m", "property": "Bader charges", "method": {"name": "r²SCAN+rVV10, with Bader's analysis of the density", "program": "our DFT code", "known_error": "In our tests on over 100 crystals, our DFT code's and VASP's mean charges of an element differed by 0.01 e in the median, and by about 0.3 e at most, in perchlorates, where our DFT code's match a calculation with all the electrons."}, "notes": ["Sites are numbered by element in the order of the structure's list, and are given only where an element's atoms differ by 0.05 e or more.", "A Bader charge is not an oxidation state: in a salt it's usually smaller, and in an alloy it also counts how the atoms share the space.", "Our own script averages the atoms' charges, and gives any maximum of the density on a bond between two like atoms of a non-metal or metalloid to those atoms.", "The values leave out spin–orbit coupling.", "The remaining notes are on the crystal's structure and ground state.", "Without spin–orbit coupling, the gap in r²SCAN+rVV10 of a compound of Pb, Bi or Po can be far wider than the real one, as it is in PbTe and Bi₂Te₃.", "With spin–orbit coupling a gap in r²SCAN+rVV10 is usually too narrow, so it needn't be nearer the real one than the gap without."], "values": {"mean_charges_e": {"Ba": 1.53, "Bi": 1.42, "Al": 2.35, "S": -1.33}, "charges_of_unlike_sites_e": {"S1": -1.43, "S2": -1.27, "S3": -1.3}, "mean_basin_volumes_Å3": {"Ba": 27.1, "Bi": 22.2, "Al": 4.8, "S": 31.4}}, "structure": {"cell": {"a": 6.646, "b": 6.741, "c": 8.441, "beta": 108.15}, "sites": [["Ba", "2e", 0.2356, 0.25, 0.4417], ["Bi", "2e", 0.2744, 0.25, 0.9698], ["Al", "2e", 0.7321, 0.25, 0.8178], ["S", "2e", 0.9217, 0.25, 0.644], ["S", "2e", 0.9395, 0.25, 0.0824], ["S", "4f", 0.4943, 0.0055, 0.2277]], "relaxed_in": "r²SCAN+rVV10", "starting_structure": "a calculated one from the Alexandria database"}, "ground_state": {"method": "r²SCAN+rVV10", "program": "our DFT code", "energy_above_hull_meV_per_atom": 58, "magnetic_order": "none"}, "run_times": {"this_property": ["Our DFT code, r²SCAN+rVV10 single point with Bader charges (14 atoms, 120 k-points): 15 s on 16 vCPUs (AMD EPYC)."]}}